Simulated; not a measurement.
{"step": "BHCl2* → BHCl* + Cl*", "face": "Cu(111)", "about": "Part of a network of reactions for the thermal atomic layer deposition of Cu on itself. The slab was cut from the crystal at rev-vdW-DF2's lattice (a = 3.608 Å), and is 6.2 Å thick, with its lowest 50% of atoms held. In rev-vdW-DF2's tests of this slab with Cl, CO and an adatom, a finer k-mesh than the energies' moved an energy of adsorption by up to 0.02 eV (1.4%), a wider cell (where the site was the same) by 0.03 eV (2.2%), and more held layers by 0.04 eV (3.0%), where the percentages are of those energies' mean size.", "method": "Plane-wave PAW DFT in our DFT code. rev-vdW-DF2 made the structures and vibrations, from starts that learned potentials proposed, and r²SCAN+rVV10, optB88-vdW and RPBE are single points on those structures. optB88-vdW is close kin to rev-vdW-DF2, so their agreement shows little, and RPBE has no dispersion, so it binds large fragments too weakly. A star marks what is adsorbed. Each fragment is alone in its cell on a clean face, where a film that grows is crowded and rough. Energies are electronic, with no zero-point energy unless they say so. The slab is Cu64, with its lowest 32 atoms held, in a cell of 0.90 nm² by 22.5 Å, with a dipole correction. Its k-mesh is 2×2 shifted for structures and 4×4 shifted for energies, which are extrapolated from a Gaussian smearing of 0.2 eV. Each energy had a search for lower electronic states. rev-vdW-DF2's also tested for a magnet, and the other methods have spin only where it found one. Wavenumbers are with the slab held still, so by the reduced mass the stretch of a bond to one of its atoms is too low, by up to about half where that atom is much the lighter. Reactants and products are each at their lowest found, and apart, from runs that aren't among those timed here. Free molecules and solids were relaxed in rev-vdW-DF2 too, in cells and meshes of their own, and each method has one cutoff for them and the slab. Atoms count as bonded within 1.22 times the sum of their covalent radii plus 0.1 Å, and hollows of different stacking aren't told apart.", "search": "The learned potential PET-MAD began 18 scans and 40 guesses with the bonds half made, and refined the lowest, which it also tried at 24 other places. Another learned potential climbed from 32 copies of the lowest tops. DFT tried 2 of the lowest paths, and a lower one may exist. Moves between sites and conformers are taken to be faster than the step. One calculator jumped between all these structures, which is the likely cause of any warning on its trajectory's energy.", "known_errors": ["Against 15 barriers of small molecules on Ru, Rh, Ir and NiAl, derived from measurements (three are those of functionals that match molecular beams, one of them RPBE), the mean absolute error was 0.41 eV (46% of the mean size) in rev-vdW-DF2, 0.50 (55%) in r²SCAN+rVV10, 0.35 (39%) in optB88-vdW and 0.16 (18%) in RPBE. On average rev-vdW-DF2 put the 7 from the gas 0.56 eV (77%) too low, the 5 splittings on the surface 0.29 eV (31%) too low and the 3 recombinations 0.28 eV (22%) too high. In rev-vdW-DF2, 29 differences between them of over 0.2 eV (0.87 on average) were 58% off, and 86% had the right sign. So rev-vdW-DF2 missed our pass mark (0.2 eV and 25%, with differences under 50% off and 85% right in sign). RPBE met it. Trends between faces are barely tested. No measured case had a halogen, a precursor or a large ligand, or was on Mo or a silicide.", "A random 162 steps were searched again on PET-MAD alone, about three times as hard and from another seed. In rev-vdW-DF2 its top was over 0.1 eV lower (about 14% of a typical barrier) in 24, and that much higher in 11. Only 10 of the lower ones were converged saddles that lead to the products, and those were at most 0.5 eV lower.", "As a test of the program alone, VASP made r²SCAN+rVV10 single points on the same structures for 1099 steps of smaller fragments without spin. Its barriers differed from our DFT code's by a mean 0.004 eV (0.6% of their mean size), and by at most 0.03."], "outcome": "The top is a saddle that was converged on DFT's forces, with a negative curvature along its mode. DFT relaxations from its two sides gave the structures before and after it. Those could stop at 0.05 eV/Å, so either may be a shelf and no true minimum.", "top_above_the_reactants_eV": {"rev-vdW-DF2": 0.22, "r²SCAN+rVV10": 0.19, "optB88-vdW": 0.23, "RPBE": 0.25, "range": "0.06 eV, 27% of their mean size (0.04 eV without RPBE)"}, "top_above_the_free_molecule_eV": {"rev-vdW-DF2": -0.45, "r²SCAN+rVV10": -0.88, "optB88-vdW": -0.39, "RPBE": 0.53, "range": "1.41 eV, 251% of their mean size (0.49 eV without RPBE)", "signs": "differ, but only by RPBE's"}, "reaction_energy_eV": {"rev-vdW-DF2": -0.1, "r²SCAN+rVV10": -0.22, "optB88-vdW": -0.09, "RPBE": -0.12, "range": "0.13 eV, 98% of their mean size (0.13 eV without RPBE)", "signs": "agree"}, "rates": {"about": "By transition-state theory, at kT/h over the highest in free energy of the top and the two sides, with no tunnelling, diffusion or count of equivalent paths. Where two fragments meet, a constant is per site, and is to be multiplied by both coverages. The adsorbate's atoms vibrate harmonically on a rigid slab, with imaginary modes and those under 50 cm⁻¹ raised to that, which understates the entropy of what is loosely bound.", "°C": [200, 300, 400], "forward": {"rev-vdW-DF2_zero_point_change_to_the_top_eV": -0.03, "rev-vdW-DF2_prefactor_over_the_top_at_300_°C_per_s": "5.5e+12", "log10_rate_constant_per_s": {"rev-vdW-DF2": [10.6, 11.0, 11.3], "r²SCAN+rVV10": [10.9, 11.3, 11.5], "optB88-vdW": [10.6, 11.0, 11.3], "RPBE": [10.3, 10.7, 11.1], "range": [0.6, 0.6, 0.4], "range_without_RPBE": [0.3, 0.3, 0.2]}}, "backward": {"rev-vdW-DF2_zero_point_change_to_the_top_eV": 0.0, "rev-vdW-DF2_prefactor_over_the_top_at_300_°C_per_s": "3.6e+12", "log10_rate_constant_per_s": {"rev-vdW-DF2": [9.1, 9.7, 10.1], "r²SCAN+rVV10": [8.1, 8.9, 9.4], "optB88-vdW": [9.2, 9.8, 10.2], "RPBE": [8.5, 9.2, 9.7], "range": [1.1, 0.9, 0.8], "range_without_RPBE": [1.1, 0.9, 0.8]}}, "from_the_gas": {"about": "Of an ideal gas that is trapped at every collision, and then either leaves or takes this step, on 15 sites a nm².", "collisions_per_site_and_s_at_10_Pa": [8900.0, 8100.0, 7400.0], "log10_chance_per_collision": {"rev-vdW-DF2": [-0.1, -0.2, -0.5], "r²SCAN+rVV10": [0.0, 0.0, 0.0], "optB88-vdW": [-0.2, -0.5, -0.8], "RPBE": [-9.6, -8.5, -7.7], "range": [9.6, 8.5, 7.7], "range_without_RPBE": [0.2, 0.5, 0.8]}}}, "in_rev-vdW-DF2": {"apart": {"BHCl2*": "Cl to 1 Cu (×2); B to 3 Cu; H to 1 Cu", "BHCl*": "B to 3 Cu; H to 1 Cu", "Cl*": "Cl to 3 Cu"}, "along_the_path": {"before": {"eV_against_the_top_on_the_structures_mesh": -0.24, "parting_B2–Cl4_Å": 1.85, "bonded": "Cl to 1 Cu (×2); B to 3 Cu; H to 1 Cu"}, "top": {"eV_against_the_top_on_the_structures_mesh": 0.0, "parting_B2–Cl4_Å": 2.31, "bonded": "B to 3 Cu; H to 1 Cu; Cl to 3 Cu"}, "after": {"eV_against_the_top_on_the_structures_mesh": -0.35, "parting_B2–Cl4_Å": 3.93, "bonded": "B to 3 Cu; H to 1 Cu; Cl to 3 Cu"}}, "at_the_top": {"bonds_to_the_slab_Å": {"B2–Cu(s)": [2.11, 2.17, 2.25], "H3–Cu(s)": [1.81], "Cl4–Cu(s)": [2.45, 2.48, 2.67]}, "own_bonds_Å": {"Cl1–B2": 1.78, "B2–H3": 1.25, "B2–Cl4": 2.31}, "bader_charge_e": -0.58, "bader_charges_e": {"Cl1": -0.66, "B2": 1.05, "H3": -0.5, "Cl4": -0.47}, "work_function_eV": {"clean": 5.02, "with_it": 5.11}, "d_band_centre_of_the_bonded_atoms_when_clean_eV": -2.44, "largest_move_of_a_slab_atom_Å": 0.09, "wavenumbers_cm-1": "188i 57 63 88 120 186 247 334 762 777 1068 2117", "structure_Å": "Cl1 0.00 0.00 2.95; B2 0.76 0.94 1.64; H3 0.73 2.17 1.85; Cl4 3.03 0.89 2.04; Cu(s) -0.58 0.06 0.05; Cu(s) 0.63 2.31 0.05; Cu(s) 1.91 0.03 0.04; Cu(s) 3.28 2.31 0.02; Cu(s) 4.54 0.04 0.00"}}, "notes": ["In RPBE the reactant lies above the free molecule at this structure, so that method's rates here mean little.", "No barrier was sought between the gas and its adsorbed state."], "run_times": ["a search for a fragment's poses with the learned potential PET-MAD (68 atoms): 391 s on 16 vCPUs (AMD EPYC).", "a search for a step's saddles with the learned potential PET-MAD (68 atoms): 696 s on 16 vCPUs (AMD EPYC).", "rev-vdW-DF2 search for a saddle and its ends in our DFT code, with the learned potential PET-MAD choosing the steps (68 atoms): 1,419 s on 16 vCPUs (Intel Xeon).", "rev-vdW-DF2 relaxation of a slab in our DFT code (64 atoms): 33 s on 16 vCPUs (AMD EPYC).", "rev-vdW-DF2 single point on a slab in our DFT code, with a search for lower electronic states, 3 runs (64 to 68 atoms): 61 to 580 s each on 16 vCPUs (AMD EPYC, Intel Xeon).", "r²SCAN+rVV10 single point on a slab in our DFT code, with a search for lower electronic states, 2 runs (64 to 68 atoms): 156 to 345 s each on 16 vCPUs (AMD EPYC, Intel Xeon).", "optB88-vdW single point on a slab in our DFT code, with a search for lower electronic states, 2 runs (64 to 68 atoms): 51 to 61 s each on 16 vCPUs (AMD EPYC).", "RPBE single point on a slab in our DFT code, with a search for lower electronic states, 2 runs (64 to 68 atoms): 42 to 88 s each on 16 vCPUs (AMD EPYC, Intel Xeon).", "searches for saddles and their ends with a learned potential, and not DFT (68 atoms): 13 s on one shared H100.", "rev-vdW-DF2 force constants of an adsorbate by finite differences in our DFT code (68 atoms): 404 s on 16 vCPUs (AMD EPYC)."]}